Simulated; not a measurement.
{"formula": "LaCe3Ac4N8", "space_group": "R-3m", "property": "band gap", "method": {"name": "HSE06, without phonons or spin–orbit coupling", "program": "dft", "known_error": "In our tests HSE06 left no gap in two magnets that are measured to have one of about 1 eV or more."}, "notes": ["The calculation keeps the crystal's symmetry, so it could miss a gap that needs orbitals or charges to order, or atoms to pair.", "The remaining notes are on the crystal's structure and ground state.", "r²SCAN leaves the 4f electron of trivalent Ce at the Fermi level, which can make an insulator a metal. A partly filled 4f shell has several states in r²SCAN, and a calculation can end in one that is up to 0.1 eV per atom above the lowest.", "r²SCAN can give a metal moments that are too large, or that the real one lacks, and can choose the wrong order."], "caution": "Some of these results are doubtful; see the notes after them.", "structure": {"cell": {"a": 7.501, "c": 18.507}, "sites": [["La", "3a", 0, 0, 0], ["Ce", "9e", 0.5, 0, 0], ["Ac", "3b", 0, 0, 0.5], ["Ac", "9d", 0.5, 0, 0.5], ["N", "6c", 0, 0, 0.2582], ["N", "18h", 0.1623, 0.8377, 0.591]], "relaxed_in": "r²SCAN", "starting_structure": "a calculated one from the Alexandria database"}, "values": {"band_gap_eV": 0.0, "sizes_of_the_largest_moments_within_atomic_spheres_μB": {"Ce": 0.82}}, "ground_state": {"method": "r²SCAN", "program": "dft", "energy_above_hull_meV_per_atom": 33, "band_gap_eV": 0.0, "band_gap_with_spin_orbit_eV": 0.0, "magnetic_order": "ferromagnetic", "kind_of_order_is_decided_in_this_method": false}, "notes_on_the_results": {"notes": ["It isn't counted as a half-metal in HSE06: the minority spin has a gap of 0.42 eV, but the Fermi level lies at or beyond its upper edge.", "HSE06's run for the gap ends with other moments than the ground state's: the net moment per formula unit goes from 1.86 to 2.78 μB.", "The remaining notes are on the crystal's structure and ground state.", "The magnetic order is undecided, since the lowest states are too close to rank with confidence."]}, "run_times": {"this_property": ["HSE06 single point with band energies, 2 runs (16 atoms, 3×3×3 k-mesh, bands at 8 k-points, spin-polarised): 15 min each on 32 vCPUs (Intel Xeon).", "PBEsol+U single point, 2 runs (16 atoms, 2×2×2 k-mesh, spin-polarised): 29 to 37 s each on 4 vCPUs (Intel Xeon).", "PBEsol+U search for the lowest filling of the orbitals (16 atoms, 2×2×2 k-mesh, spin-polarised, light settings): 59 s on 4 vCPUs (Intel Xeon).", "Together these used 16 vCPU-hours."]}}